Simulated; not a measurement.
{"formula": "Tm(SeO3)F", "space_group": "P2_1/c", "property": "Bader charges", "method": {"name": "r²SCAN, with Bader's analysis of the density", "program": "our DFT code", "known_error": "In our tests on ten compounds of lanthanides with 4f in the core, our DFT code's charge on the lanthanide was 0.03 to 0.08 e higher than VASP's, and no other element's differed by more."}, "notes": ["Sites are numbered by element in the order of the structure's list, and are given only where an element's atoms differ by 0.05 e or more.", "A Bader charge is not an oxidation state: in a salt it's usually smaller, and in an alloy it also counts how the atoms share the space.", "Our own script averages the atoms' charges, and gives any maximum of the density on a bond between two like atoms of a non-metal or metalloid to those atoms.", "The remaining notes are on the crystal's structure and ground state.", "Tm is calculated as trivalent, with its 4f electrons held in the core, so their moment and levels are left out. Its PAW file is pslibrary's, regenerated with an added f projector that was set by agreement with VASP.", "Tm's empty 4f level may really lie below the conduction band, and narrow the gap.", "The gap in r²SCAN is usually too narrow, unless a real 4f level lies inside it."], "structure": {"cell": {"a": 6.498, "b": 6.839, "c": 7.062, "beta": 98.35}, "sites": [["Tm", "4e", 0.1368, 0.1415, 0.3249], ["Se", "4e", 0.3534, 0.6193, 0.2902], ["O", "4e", 0.1744, 0.0306, 0.6481], ["O", "4e", 0.1775, 0.6919, 0.7793], ["O", "4e", 0.4814, 0.185, 0.3612], ["F", "4e", 0.162, 0.1194, 0.0258]], "relaxed_in": "r²SCAN", "starting_structure": "a calculated one from the Materials Project"}, "values": {"mean_charges_e": {"Tm": 2.32, "Se": 2.12, "O": -1.21, "F": -0.8}, "charges_of_unlike_sites_e": {"O1": -1.24, "O2": -1.22, "O3": -1.18}, "mean_basin_volumes_Å3": {"Tm": 11.8, "Se": 13.3, "O": 13.4, "F": 12.2}}, "ground_state": {"method": "r²SCAN", "program": "our DFT code", "energy_above_hull_meV_per_atom": 0, "magnetic_order_without_4f_moments": "none"}, "run_times": {"this_property": ["Our DFT code, r²SCAN single point with Bader charges (24 atoms, 126 k-points): 19 s on 16 vCPUs (AMD EPYC)."]}}